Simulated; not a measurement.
{"formula": "Ba2SrMoO6", "space_group": "I4/m", "property": "band gap under pressure", "method": {"name": "r²SCAN, from cells of slightly less and more volume with the shape and atoms relaxed, at 0 K", "program": "dft", "known_error": "In our tests of r²SCAN on nine mostly stiff crystals without moments, the gap's dE/d ln V was on average 1.0 eV from the measured one and its dE/dP 7 meV per GPa, though a soft crystal's error per GPa can be many times that."}, "notes": ["The remaining notes are on the crystal's structure and ground state.", "The gap in r²SCAN is typically 20 to 30% too narrow, by our tests."], "caution": "Some of these results are doubtful; see the notes after them.", "values": {"gap_slope_with_pressure_meV_per_GPa": 12.2, "gap_slope_with_log_volume_eV": -1.37, "least_direct_gap_slope_with_log_volume_eV": -2.19, "hydrostatic_bulk_modulus_GPa": 112}, "structure": {"cell": {"a": 6.016, "c": 8.695}, "sites": [["Ba", "4d", 0, 0.5, 0.25], ["Sr", "2a", 0, 0, 0], ["Mo", "2b", 0, 0, 0.5], ["O", "4e", 0, 0, 0.2779], ["O", "8h", 0.2266, 0.3344, 0]], "relaxed_in": "r²SCAN", "starting_structure": "a calculated one from the Open Quantum Materials Database"}, "ground_state": {"method": "r²SCAN", "program": "dft", "energy_above_hull_meV_per_atom": 0, "band_gap_eV": 2.64, "magnetic_order": "none"}, "notes_on_the_results": {"notes": ["With 2% less and more volume (steps of 0.02 in ln V), and the shape and atoms relaxed, the pressure changes by +2.34 and −2.13 GPa, which is a bulk modulus of 112 GPa. Each 1% of volume changes a by 0.37% and c by 0.25%.", "The r²SCAN gap changes by +27 meV when squeezed and by −27 meV when stretched, so dE/d ln V is −1.37 eV and dE/dP is 12.2 meV per GPa.", "The least direct gap changes by +45 meV when squeezed and by −43 meV when stretched, so its dE/d ln V is −2.19 eV and its dE/dP is 19.6 meV per GPa.", "Its elastic constants didn't settle whether the structure is mechanically stable, and these results are for it with its symmetry kept."]}, "run_times": {"this_property": ["r²SCAN relaxation in a fixed cell, 5 runs (10 atoms, 6×6×6 k-mesh): from 6 s (1 step) to 9 s (4 steps) on 16 vCPUs (AMD EPYC), summing to 37 s.", "r²SCAN single point with band energies, 3 runs (10 atoms, 4×4×4 k-mesh, bands at 46 k-points): 11 to 12 s each on 4 vCPUs (AMD EPYC), summing to 35 s.", "Together these used 12 vCPU-minutes."]}}